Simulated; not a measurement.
{"formula": "YGeSb", "space_group": "Cmcm", "property": "orbital make-up of the electronic states", "method": {"name": "r²SCAN, with Löwdin's projections of the states", "program": "our DFT code", "known_error": "In our tests on 61 crystals, our DFT code and VASP agreed within 0.05 eV on a centre and 1 point on a share nine times in ten, but another choice of orbitals often changes a share by 10 to 60% of itself, and typically moves a centre by 0.1 eV, or by 0.3 for an early metal's d and 0.7 for a metal's p."}, "notes": ["Our DFT code projects the states on free atoms' orbitals, made orthogonal by Löwdin's method, and our own script averages over energy, so counts and shares are approximate.", "A shell's centre is the mean energy of the middle 80% of its filled states, over all its element's atoms, and its marks are the means around their 10% and 90% points. Its count includes its share of the bonds, so a formally empty shell has one too.", "Energies are from the Fermi level, and states are counted down to −17 eV. A shell may have gaps between its marks, so its centre is a mean and needn't be a level. Weight in a distant band can pull a mark far out, and the centre too.", "Densities of states are of both spins, and are converged to about 5%, except beside narrow peaks and in dips. Those at the Fermi level are averaged over about 0.1 eV, so beside a steep edge they take in its tail.", "The rest of the states lies in shells that aren't named, such as most elements' outer s, or in no orbital, as between the atoms. Most metals' empty p shells aren't projected on, so their neighbours' counts and shares take in part of that weight.", "The d shell of Y is wide enough to take in part of the neighbours' states, so its weight in the filled states and at the Fermi level can be too high.", "These states are calculated without spin–orbit coupling, which would split Sb 5p."], "values": {"filled_shells": {"Y 4d": {"electrons_per_atom": 2.1, "centre_eV": -2.73, "lower_mark_eV": -8.5, "upper_mark_eV": -0.7}, "Ge 4s": {"electrons_per_atom": 1.4, "centre_eV": -8.57, "lower_mark_eV": -10.9, "upper_mark_eV": -4.4}, "Ge 4p": {"electrons_per_atom": 2.9, "centre_eV": -2.85, "lower_mark_eV": -6.8, "upper_mark_eV": -1.0}, "Sb 5s": {"electrons_per_atom": 1.6, "centre_eV": -9.63, "lower_mark_eV": -12.3, "upper_mark_eV": -4.0}, "Sb 5p": {"electrons_per_atom": 3.4, "centre_eV": -3.45, "lower_mark_eV": -7.9, "upper_mark_eV": -1.1}}, "states_at_the_fermi_level_per_eV_per_atom": 0.25, "mean_states_per_eV_per_atom_in_ranges_from_the_fermi_level": {"−1.5 to 0 eV": 0.38, "−0.3 to 0 eV": 0.27, "0 to 0.3 eV": 0.28, "0 to 1.5 eV": 0.36}, "shares_at_the_fermi_level_percent": {"Y 4d": 39, "Sb 5p": 28, "Ge 4p": 21, "Sb 5s": 6, "Ge 4s": 1, "the rest": 4}, "states_at_the_fermi_level_per_eV_per_atom_of_its_element": {"Y 4d": 0.3, "Ge 4s": 0.009, "Ge 4p": 0.16, "Sb 5s": 0.049, "Sb 5p": 0.21}}, "structure": {"cell": {"a": 4.318, "b": 16.529, "c": 4.065}, "sites": [["Y", "4c", 0, 0.1, 0.25], ["Ge", "4c", 0, 0.4512, 0.25], ["Sb", "4c", 0, 0.7479, 0.25]], "relaxed_in": "r²SCAN", "starting_structure": "a calculated one from the Alexandria database"}, "ground_state": {"method": "r²SCAN", "program": "our DFT code", "energy_above_hull_meV_per_atom": 142, "magnetic_order": "none"}, "notes_on_the_results": {"notes": ["Within 1.5 eV of the Fermi level the density of states, per eV and atom and averaged over about 0.1 eV, is highest (0.62) at the lower end of that range. Within 1.5 eV of the Fermi level it is lowest (0.24) at +0.60 eV."]}, "run_times": {"this_property": ["Our DFT code, r²SCAN single point with density of states (6 atoms, 9×9×9 k-mesh, 16×16×16 k-mesh for the density of states): 23 s on 16 vCPUs (AMD EPYC)."]}}